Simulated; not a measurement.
{"formula": "SbO2F", "space_group": "Cc", "property": "point defect", "of": {"defect": "Pr on Sb's site"}, "method": {"name": "r²SCAN supercell at one k-point, searched from several starting structures in PBEsol, corrected for its size, and set against HSE06's band edges, with the 4f electrons of Pr held in the core, as many as Pr³⁺ has", "program": "VASP 6.6.1, with our DFT code for the band edges and the permittivity, and pydefect 0.10.1 for the correction", "known_error": "This sort of defect wasn't checked systematically, but donors' levels deeper than 0.1 eV were 0.4 eV from measured ones on average, and anion vacancies' 0.6 eV; any level at which the 4f shell of Pr gains or loses an electron is missing, and so is any charge that needs one; formation energies were 0.5 eV off for Schottky and Frenkel pairs, nearly all in halides, and a like calculation of neutral oxygen vacancies was 0.8 eV off."}, "notes": ["Charges from +4 to −2 were calculated, in a supercell of 64 atoms whose images lie 10.1 Å apart. There, at one mean-value k-point, away from Γ, VASP relaxed 29 defect structures with PBEsol, and then, with r²SCAN, the best at each charge that the defect held. A relaxation stops, often at its first step in the second functional, once it is predicted to gain under 4 meV more in the first or 8 meV in the second, and that gain is counted. One that runs out of steps may have up to 50 meV left. The size correction (after Kumagai and Oba) uses a static permittivity of 8.8 to 14.1 by axis.", "Each charge's spin was chosen at a k-point that splits degenerate levels, and in PBEsol unless another came close there, so a higher one may be the true one. This Pr has no valence electron left to give once the defect's charge is −2, so at +2 the further holes are on the host's atoms. Only the nearest neighbours are listed, so longer bonds may be left out.", "The remaining notes are on the crystal's structure and ground state.", "The gap in r²SCAN is typically 20 to 30% too narrow, by our tests."], "caution": "Some of these results are doubtful; see the notes after them.", "values": {"stable_charges": null, "transition_levels": null, "formation_energy_with_fermi_level_at_valence_band_top_eV": null, "formation_energy_with_fermi_level_in_mid_gap_eV": null}, "structure": {"cell": {"a": 8.618, "b": 5.17, "c": 5.468, "beta": 124.58}, "sites": [["Sb", "4a", 0, 0.2185, 0], ["O", "4a", 0.0665, 0.0781, 0.7489], ["O", "4a", 0.2403, 0.3804, 0.2622], ["F", "4a", 0.4315, 0.0559, 0.7495]], "relaxed_in": "r²SCAN", "starting_structure": "a calculated one from the Materials Project"}, "ground_state": {"method": "r²SCAN", "program": "our DFT code", "energy_above_hull_meV_per_atom": 24, "magnetic_order": "none"}, "notes_on_the_results": {"notes": ["The band edges are HSE06's, by our DFT code, 3.2 eV apart. Aligned by the mean electrostatic potential, HSE06's valence-band top lies 0.92 eV below r²SCAN's, and its conduction-band bottom 0.24 eV above r²SCAN's, whose gap is 2.08 eV with the supercell's settings. These values leave out spin–orbit coupling, which hardly changes the ground state's gap. Unless it is said below, a deep level stays put while those edges move, so its depth changes by that edge's shift.", "The defect's levels aren't settled, since at a charge of +4 the whole cell rearranged. Started from the same rearrangement, the perfect supercell gains nothing that matters in PBEsol, so the rearrangement is the defect's own, and reaches too far for this cell.", "The study goes on without counting those runs of the defect, so none of the numbers below is settled. As the Fermi level rises through the gap, the defect's charge goes from +3 to +2, then −1, then −2. (+3/+2) lies 0.95 eV above the valence-band top and 2.29 eV below the conduction-band bottom. (+2/−1) lies 1.90 eV above the valence-band top and 1.33 eV below the conduction-band bottom. It takes more than one electron at once (negative U), and there the charge +1 lies 0.35 eV higher and 0 lies 0.07 eV higher. (−1/−2) lies 2.31 eV above the valence-band top and 0.92 eV below the conduction-band bottom.", "At a charge of −2, it has 4 O at 2.23 to 2.27 Å and 2 F at 2.37 to 2.42 Å, where Sb had 4 O at 1.91 Å and 2 F at 2.09 to 2.12 Å. At a charge of −1, with one unpaired electron and 70% of the atoms' spin on two O, it has 4 O at 2.21 to 2.25 Å and 2 F at 2.37 to 2.41 Å, where Sb had 4 O at 1.91 Å and 2 F at 2.09 to 2.12 Å. At a charge of +2, it has 2 F at 2.18 to 2.23 Å and 5 O at 2.21 to 2.58 Å, where Sb had 4 O at 1.91 Å and 2 F at 2.09 to 2.12 Å, and lies 1.1 Å off the site, and one O atom has moved 1.4 Å off its site, and two O have formed a bond of 1.40 Å. At a charge of +3, with one unpaired electron and 72% of the atoms' spin on one O, it has 2 F at 2.18 Å and 6 O at 2.33 to 2.67 Å, where Sb had 4 O at 1.91 Å and 2 F at 2.09 to 2.12 Å, and lies 1.2 Å off the site, and one O atom has moved 1.5 Å off its site, and two O have formed a bond of 1.41 Å.", "Formation energy, not settled: 6.26 eV with the Fermi level in mid-gap (2.08 eV at the valence-band top and 4.58 eV at the conduction-band bottom), with chemical potentials, counted from the elements at 0 K, of −11.69 eV for Pr and −4.17 eV for Sb, in equilibrium with solid Sb₂O₅, solid SbOF₃ (structure by analogy), solid SbF₄ from the Materials Project and solid PrSbF₈ (structure by analogy). By these energies the crystal can't form from F₂ and O₂ at 1000 K and 1 bar (−1.09 eV for F and −1.10 eV for O), so, of the growths that its competing phases allow, the one that needs the least of those gases is taken, whether or not it is the best. The competing phases have Pr only as trivalent, so a real phase with another valence could raise the defect's least cost. These energies put the crystal 7 meV per atom above its competing phases of other formulas, which is within the functional's error, so it is taken as level with them, which narrows the chemical potentials' range or fixes them.", "At a charge of −1 the defect can capture a hole from the valence-band top, which frees 1.84 eV. Its luminescence isn't settled, since its levels aren't, so these numbers are only for information. The atoms then move, by 2.5 amu^½ Å in mass-weighted distance, and give 0.61 eV to phonons, so the emission peaks at 1.23 eV. Of that relaxation, 0.34 eV is the correction for the cell's size, mostly for the ions' polarisation beyond it. The motion and its forces are only those within the cell. By the forces that set off that motion, the phonons' mean energy is 45 meV, and so the Huang–Rhys factor is 13. That makes the band 0.39 eV wide at half its height in the cold, and 0.47 eV at 300 K. The two states' parabolas cross 0.62 eV up, which is the classical barrier to capture without light. Any error in HSE06's gap passes into these energies. This capture is at the level (0/−1), 1.84 eV above the valence-band top and 1.39 eV below the conduction-band bottom. That isn't among the levels above, since the state at a charge of 0 misses being stable by 0.07 eV where it comes nearest. In that state, with two unpaired electrons and 75% of the atoms' spin on four O, it has 4 O at 2.23 to 2.29 Å and 2 F at 2.29 to 2.37 Å, where Sb had 4 O at 1.91 Å and 2 F at 2.09 to 2.12 Å.", "At a charge of +4 at least one starting structure didn't settle, or rearranged the whole cell, and is left out. The 4f electrons of Pr are held in the core, so any band edge, level or trapping that they would bring is left out.", "These further numbers aren't settled. Another state at a charge of +4 isn't counted, since the whole cell rearranged. If it is counted, then by r²SCAN's own states, at +4, +3, +2, +1, 0, −1 and −2, (+4/+2) lies 1.22 eV above the valence-band top.", "The remaining notes are on the crystal's structure and ground state.", "The crystal lies 24 meV per atom above another structure of this formula, one from our own calculations in space group P2_1/c, whose strongest bonds, judged by their lengths, form layers."]}, "run_times": {"this_property": ["Our DFT code, r²SCAN single point (8 atoms, 100 k-points): 8 s on 4 vCPUs (Intel Xeon 6975P-C).", "Our DFT code, HSE06 single point with band energies (8 atoms, 100 k-points, bands at 2 k-points): 24 s on 16 vCPUs (Intel Xeon).", "Our DFT code, r²SCAN single point with band energies (8 atoms, 196 k-points, bands at 4 k-points): 11 s on 4 vCPUs (Intel Xeon).", "Our DFT code, r²SCAN DFPT Γ-point phonons, permittivity and Born charges with their ground state (8 atoms, 144 k-points, further k-points of its own for the field's response): 36 s on 16 vCPUs (Intel Xeon).", "pydefect, finite-size charge corrections, 36 runs: 1 to 4 s each on 4 vCPUs (AMD EPYC), summing to 88 s.", "Its runs, timed or not, include those on the perfect crystal, and any on an element, but not those behind its hull of competing phases."]}}